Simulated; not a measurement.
{"formula": "CuBr", "space_group": "F-43m", "property": "the electronic and static permittivities, Born charges and optical vibrations at Γ", "method": {"name": "the dielectric response, starting from the crystal as relaxed in revPBE", "program": "our DFT code", "run_in": "revPBE", "as_run": ["Our DFT code calculated the response to a field and the vibrations at Γ by perturbation theory in revPBE, for the relaxed crystal. The k-mesh may be coarse for the vibrations. It wasn't refined further, since a small error in their forces would change the static permittivity by under 4%."], "by_quantity": ["birefringence: revPBE, of the electrons alone, at long wavelengths; in size", "refractive index: revPBE, of the electrons alone, at long wavelengths"], "in_general": "Perturbation theory gives the electronic permittivity and, except in most magnets, the Born charges. Where it can't take the ground state's functional, another stands in. Harmonic vibrations give the ions' part. Against measurements, r²SCAN's electronic permittivity was typically 5% off (HSE06's 2%), at worst 31% high or 66% low, and the top frequency 3%. Across 120 crystals, r²SCAN's static permittivity was typically 4% off below 20, and 21% above. Our DFT code gives the electrons' response and force constants. A repeat uses VASP. Our own scripts take slopes where runs give only forces or Berry phases, impose symmetry and sum rules, find the modes, and apply Gonze and Lee's formulas.", "caveats": ["In our tests r²SCAN's ε∞ was 7% above measurement in GaAs, but 29% in Cu₂O, whose band edge has d states."]}, "notes": ["Our DFT code calculated the response to a field and the vibrations at Γ by perturbation theory in revPBE, for the relaxed crystal. The k-mesh may be coarse for the vibrations. It wasn't refined further, since a small error in their forces would change the static permittivity by under 4%."], "caution": "Some of these results are doubtful; see the notes after them.", "values": {"electronic_permittivity": 5.9, "static_permittivity": 10.2, "refractive_index": 2.428, "birefringence": 0, "lowest_optical_vibration_at_Γ_in_cm⁻¹": 102, "highest_vibration_at_Γ_without_the_longitudinal_shift_in_cm⁻¹": 102, "highest_vibration_at_Γ_with_the_longitudinal_shift_in_cm⁻¹": 134}, "structure": {"cell": {"a": 5.807}, "sites": [["Cu", "4a", 0, 0, 0], ["Br", "4c", 0.25, 0.25, 0.25]], "relaxed_in": "revPBE", "starting_structure": "a measured one from the Crystallography Open Database"}, "notes_on_the_results": {"notes": ["Electronic permittivity ε∞, with the ions held: 5.90. Well below the gap and above the vibrations, the mean gives a refractive index of 2.428. In revPBE, whose gaps are usually too narrow, the least direct gap is only 0.48 eV, so the index and the figures that follow from it may be too large. In our tests r²SCAN's ε∞ was 7% above measurement in GaAs, but 29% in Cu₂O, whose band edge has d states.", "Born charges in e, as means over directions: Cu +1.26, Br −1.26.", "Static permittivity, with the ions free and the cell held: 10.2. The ions' part comes from the vibration at 102 cm⁻¹, whose kinetic energy is 56% Cu and 44% Br.", "Optical vibrations at Γ, without the longitudinal shift, in cm⁻¹: 102* (×3). Those marked * are infrared-active. With the field that a long polar wave brings, the highest frequency in any direction is 134 cm⁻¹."], "on_the_method": {"caveats": ["In revPBE, whose gaps are usually too narrow, the least direct gap is only 0.48 eV, so the index and the figures that follow from it may be too large."]}}, "run_times": {"this_calculation": ["Our DFT code, revPBE DFPT Γ-point phonons, permittivity and Born charges with their ground state (2 atoms, 9×9×9 k-mesh, 12×12×12 non-uniform k-mesh for the field's response in a reduced basis): 53 s on 4 vCPUs (Intel Xeon)."]}}